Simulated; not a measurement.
{"formula": "Pd7SnBi2P2", "space_group": "I4/mmm", "property": "electric field gradients and quadrupole couplings", "method": {"name": "r²SCAN", "program": "dft", "known_error": "In our tests on 74 crystals, 83 quadrupole couplings of various elements lay typically 10% from the measured ones, and within 25% four times in five, though small ones can be far off."}, "notes": ["The gradients are for atoms at rest. Vzz is the tensor's principal value of largest size. A coupling is the size of eQVzz/h, for the isotope's tabulated quadrupole moment Q (Stone, IAEA, INDC(NDS)-0833, 2021, and for Bi arXiv:2503.19488). A site's number counts its element's sites in the structure's order. The gradients are calculated with harder PAW data than usual, which can change the gradients at elements other than Bi by about a tenth.", "Spin–orbit coupling is left out, which can move the gradients at and beside Sn and Bi. In our tests it moved some heavy elements' by next to nothing, and Bi's in Bi₂Se₃ by over half."], "caution": "Some of these results are doubtful; see the notes after them.", "structure": {"cell": {"a": 3.942, "c": 29.552}, "sites": [["Pd", "2a", 0, 0, 0], ["Pd", "4e", 0, 0, 0.1925], ["Pd", "8g", 0, 0.5, 0.0714], ["Sn", "2b", 0, 0, 0.5], ["Bi", "4e", 0, 0, 0.2886], ["P", "4e", 0, 0, 0.1146]], "relaxed_in": "r²SCAN", "starting_structure": "a calculated one from the Alexandria database"}, "values": {"sites": {"Pd1": {"Vzz_1e21_V_per_m2": null}, "Pd2": {"Vzz_1e21_V_per_m2": null}, "Pd3": {"Vzz_1e21_V_per_m2": null}, "Sn": {"Vzz_1e21_V_per_m2": 3.86, "asymmetry": 0.0}, "Bi": {"Vzz_1e21_V_per_m2": -12.0, "asymmetry": 0.0, "Vzz_axis": "along c (towards a neighbouring Pd)", "isotope": "209Bi", "quadrupole_coupling_size_MHz": 122, "highest_NQR_line_MHz": 20.4}, "P": {"Vzz_1e21_V_per_m2": -3.82, "asymmetry": 0.0}}}, "ground_state": {"method": "r²SCAN", "program": "dft", "energy_above_hull_meV_per_atom": 49, "magnetic_order": "none"}, "notes_on_the_results": {"notes": ["In 10²¹ V/m², Vzz comes out as −6.21 (asymmetry 0.00) at Pd1, −8.82 (asymmetry 0.00) at Pd2 and −2.99 (asymmetry 0.72) at Pd3. That isn't given as a value, since it's what is left of large parts that cancel, on which our codes have disagreed.", "By Löwdin's projections, Bi's p orbital along the axis of Vzz holds 1.04 electrons, and the two across it 1.02 each on average. These counts move charge from anions to cations, so they compare only between sites with like neighbours, and to about 0.03 electron. In our tests an imbalance of under 0.2 electron followed the gradient poorly.", "At Sn and P, a coarser mesh of k-points may change the gradient by up to a quarter, or by 0.04 × 10²¹ V/m² where it is small."]}, "run_times": {"this_property": ["r²SCAN single point with electric field gradients (12 atoms, 1,024 k-points, 800 eV cutoff): 20 s on 16 vCPUs (AMD EPYC).", "r²SCAN single point with electric field gradients (12 atoms, 400 k-points, 800 eV cutoff): 65 s on 4 vCPUs (Intel Xeon).", "r²SCAN single point (12 atoms, 400 k-points): 38 s on 4 vCPUs (Intel Xeon).", "Together these used 12 vCPU-minutes."]}}